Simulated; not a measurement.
{"formula": "Er", "space_group": "P6_3/mmc", "property": "dilute substitutional solute", "of": {"solute": "Al"}, "method": {"name": "r²SCAN supercell, relaxed in a fixed cell and corrected for its strain", "program": "our DFT code", "known_error": "In pure non-magnetic metals, plain r²SCAN missed 22 measured heats of solution by 0.13 eV on average and up to 0.5, 32 changes of volume by 0.6 Å³ and up to 3.8, with transition metals' the worst, and 18 bindings with a vacancy by 0.07 eV and up to 0.2, and all three heats at saturation were 0.3 to 0.7 eV too high; no magnet was checked in this functional."}, "notes": ["One atom of Al took the place of one of Er in a ferromagnetic supercell of 48 atoms that repeats every 11.4 Å, and the atoms were relaxed in the fixed cell.", "The remaining notes are on the crystal's structure and ground state.", "Er is calculated as trivalent, with its 4f electrons held in the core, so their moment and levels are left out. Its PAW file is pslibrary's, regenerated with an added f projector that was set by agreement with VASP.", "r²SCAN can give a metal moments that are too large, or that the real one lacks, and can choose the wrong order."], "values": {"replaces": "Er", "heat_of_solution_from_its_element_eV": -0.19, "heat_of_solution_at_saturation_eV": 0.82, "change_of_volume_Å3_per_solute_atom": -20.9}, "structure": {"cell": {"a": 3.553, "c": 5.693}, "sites": [["Er", "2c", "1/3", "2/3", 0.25]], "relaxed_in": "r²SCAN", "starting_structure": "a measured one from the Crystallography Open Database"}, "ground_state": {"method": "r²SCAN", "program": "our DFT code", "energy_above_hull_meV_per_atom": 0, "magnetic_order_without_4f_moments": "ferromagnetic"}, "notes_on_the_results": {"notes": ["Its heat of solution is −0.19 eV, counted from fcc Al (space group Fm-3m), so dissolving it gives off heat. At saturation the heat is 0.82 eV, with a chemical potential, counted from the element at 0 K, of −1.01 eV for Al, in equilibrium with solid Er₂Al from the Materials Project. The higher the heat at saturation, the less dissolves.", "Relaxing moves the nearest atoms: 12 Er by 0.08 Å inwards on average. The Al stays on the site, and as nearest neighbours has 12 Er at 3.41 to 3.50 Å. By the cell's stress and the host's bulk modulus, each atom of Al would shrink the crystal by 20.9 Å³, or 67% of a mean atom's volume. For the fixed cell's strain, 0.03 eV has been taken off its energy there. For a large misfit, larger cells changed the heats by up to 0.2 eV in our three tests, and may change them by more. The Al has next to no moment. It changes the crystal's net moment by −3.50 μB.", "No site between the atoms was calculated. The cell was relaxed again after the Al had been pushed 0.3 Å off its place, so that no symmetry could hold it. That gained no more than 0.02 eV. A lower form may still have been missed. Zero-point motion and the entropy of vibrations are left out. The 4f electrons of Er are held in the core, so their moments are left out, and their number can't change."]}, "run_times": {"this_property": ["Choice of a supercell: 4 s on 16 vCPUs (AMD EPYC).", "Our DFT code, r²SCAN single point, 3 runs (2 atoms, 3,000 k-points, spin-polarised): 26 to 28 s each on 4 vCPUs (Intel Xeon), summing to 81 s.", "Our DFT code, r²SCAN single point (48 atoms, 5×5×5 k-mesh, spin-polarised): 10 min on 16 vCPUs (Intel Xeon).", "Our DFT code, r²SCAN relaxation in a fixed cell, 3 runs (48 atoms, 3×3×3 k-mesh, spin-polarised): from 3.0 min (4 steps) to 11 min (5 steps) on 16 vCPUs (Intel Xeon), summing to 23 min.", "Together these used 9.1 vCPU-hours.", "Its runs, timed or not, include those on the perfect crystal, but not any shared ones behind its elements' energies and its competing phases."]}}